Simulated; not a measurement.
{"formula": "C10H8Cl2I2N2Pt", "space_group": "C2/c", "property": "Bader charges", "method": {"name": "r²SCAN+rVV10, with Bader's analysis of the density", "program": "our DFT code", "known_error": "In our tests on over 100 crystals, our DFT code's and VASP's mean charges of an element differed by 0.01 e in the median, and by about 0.3 e at most, in perchlorates, where our DFT code's match a calculation with all the electrons."}, "notes": ["Sites are numbered by element in the order of the structure's list, and are given only where an element's atoms differ by 0.05 e or more.", "A Bader charge is not an oxidation state: in a salt it's usually smaller, and in an alloy it also counts how the atoms share the space.", "Our own script averages the atoms' charges, and gives any maximum of the density on a bond between two like atoms of a non-metal or metalloid to those atoms.", "The values leave out spin–orbit coupling.", "The remaining notes are on the crystal's structure and ground state.", "In a crystal of molecules, the gap in r²SCAN+rVV10 was typically 35 to 45% narrower than by G₀W₀ in our tests.", "With spin–orbit coupling a gap in r²SCAN+rVV10 is usually too narrow, so it needn't be nearer the real one than the gap without."], "structure": {"cell": {"a": 25.175, "b": 4.149, "c": 16.248, "beta": 126.17}, "sites": [["N", "8f", 0.0685, 0.0933, 0.1489], ["H", "8f", 0.0039, 0.3892, 0.152], ["H", "8f", 0.0823, 0.497, 0.3397], ["H", "8f", 0.1392, 0.1859, 0.656], ["H", "8f", 0.1931, 0.2485, 0.4369], ["Pt", "4a", 0, 0, 0], ["C", "8f", 0.0526, 0.2844, 0.1984], ["C", "8f", 0.0964, 0.3431, 0.3017], ["C", "8f", 0.1291, 0.0369, 0.6999], ["C", "8f", 0.1586, 0.2065, 0.3557], ["C", "8f", 0.1753, 0.0188, 0.3034], ["I", "8f", 0.2295, 0.3296, 0.1193], ["Cl", "8f", 0.0748, 0.1185, 0.9662]], "relaxed_in": "r²SCAN+rVV10", "starting_structure": "a measured one from the Crystallography Open Database"}, "values": {"mean_charges_e": {"N": -1.26, "H": 0.11, "Pt": 0.72, "C": 0.16, "I": 0.19, "Cl": -0.53}, "charges_of_unlike_sites_e": {"C1": 0.49, "C2": 0.0, "C3": 0.53, "C4": 0.01, "C5": -0.24}, "mean_basin_volumes_Å3": {"N": 11.8, "H": 5.8, "Pt": 22.3, "C": 10.5, "I": 41.8, "Cl": 30.1}}, "ground_state": {"method": "r²SCAN+rVV10", "program": "our DFT code", "energy_above_hull_meV_per_atom": 302, "magnetic_order": "none"}, "run_times": {"this_property": ["Our DFT code, r²SCAN+rVV10 single point with Bader charges (50 atoms, 81 k-points): 42 s on 16 vCPUs (Intel Xeon)."]}}